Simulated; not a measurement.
{"step": "Mo(NH)(PF3)* → Mo(NH)* + PF3*", "face": "β-Mo₂N(001)", "about": "Part of a network of reactions for the thermal atomic layer deposition of Mo2N on itself. The slab was cut from the crystal at rev-vdW-DF2's lattice (a = 4.244, c = 7.987 Å), and is 10.3 Å thick, with its lowest 67% of atoms held and Mo and N outermost. In rev-vdW-DF2 it had the lowest surface energy of 12 endings with the film's own formula, of 8 low-index faces that aren't polar, each in its smallest cell. In rev-vdW-DF2's tests of this slab with Cl, CO and an adatom, a finer k-mesh than the energies' moved an energy of adsorption by up to 0.03 eV (1.3%), a wider cell (where the site was the same) by 0.01 eV (0.4%), and more held layers by 0.01 eV (0.6%), where the percentages are of those energies' mean size. In rev-vdW-DF2 3.5% of the bulk crystal's phonon modes are imaginary, down to 125i cm⁻¹, so it may distort, though this slab didn't. By that functional's static energies this ending would take up more N wherever the film is stable, so a lone fragment here binds to a face that would probably be partly covered. Vibrations are taken on a rigid slab, so by the reduced mass the stretch of a bond to one of its N, other than H's, can be a quarter or more too low. The film is taken to be this form of the crystal, though it may grow in another, or be amorphous.", "method": "Plane-wave PAW DFT in our DFT code. rev-vdW-DF2 made the structures and vibrations, from starts that learned potentials proposed, and r²SCAN+rVV10, optB88-vdW and RPBE are single points on those structures. optB88-vdW is close kin to rev-vdW-DF2, so their agreement shows little, and RPBE has no dispersion, so it binds large fragments too weakly. A star marks what is adsorbed. Each fragment is alone in its cell on a clean face, where a film that grows is crowded and rough. Energies are electronic, with no zero-point energy unless they say so. The slab is Mo72N36, with its lowest 72 atoms held, in a cell of 1.08 nm² by 27.5 Å, with a dipole correction. Its k-mesh is 2×2 shifted for structures and 3×3 shifted for energies, which are extrapolated from a Gaussian smearing of 0.2 eV. Each energy had a search for lower electronic states. rev-vdW-DF2's also tested for a magnet, and the other methods have spin only where it found one. Wavenumbers are with the slab held still, so by the reduced mass the stretch of a bond to one of its atoms is too low, by up to about half where that atom is much the lighter. Reactants and products are each at their lowest found, and apart, from runs that aren't among those timed here. Atoms count as bonded within 1.22 times the sum of their covalent radii plus 0.1 Å, and hollows of different stacking aren't told apart.", "search": "The learned potential PET-MAD began 18 scans and 40 guesses with the bonds half made, and refined the lowest, which it also tried at 24 other places. Another learned potential climbed from 32 copies of the lowest tops. A second search began from a low pose of Mo(NH)(PF3)* that DFT had relaxed, and DFT also tried pulling that apart. DFT tried 3 of the lowest paths, and a lower one may exist. Moves between sites and conformers are taken to be faster than the step. One calculator jumped between all these structures, which is the likely cause of any warning on its trajectory's energy.", "known_errors": ["Against 15 barriers of small molecules on Ru, Rh, Ir and NiAl, derived from measurements (three are those of functionals that match molecular beams, one of them RPBE), the mean absolute error was 0.41 eV (46% of the mean size) in rev-vdW-DF2, 0.50 (55%) in r²SCAN+rVV10, 0.35 (39%) in optB88-vdW and 0.16 (18%) in RPBE. On average rev-vdW-DF2 put the 7 from the gas 0.56 eV (77%) too low, the 5 splittings on the surface 0.29 eV (31%) too low and the 3 recombinations 0.28 eV (22%) too high. In rev-vdW-DF2, 29 differences between them of over 0.2 eV (0.87 on average) were 58% off, and 86% had the right sign. So rev-vdW-DF2 missed our pass mark (0.2 eV and 25%, with differences under 50% off and 85% right in sign). RPBE met it. Trends between faces are barely tested. No measured case had a halogen, a precursor or a large ligand, or was on Mo or a silicide.", "In all 26 whole reactions that were checked against tabulated enthalpies (of metal halides, carbonyls and RuO₄), all four methods put the way from the gaseous precursor to the film too far uphill, by a mean 1.6 to 1.9 eV a molecule (47% to 57% of the mean size). Their spread doesn't show this error, and how it's shared among the steps is unknown.", "A random 162 steps were searched again on PET-MAD alone, about three times as hard and from another seed. In rev-vdW-DF2 its top was over 0.1 eV lower (about 14% of a typical barrier) in 24, and that much higher in 11. Only 10 of the lower ones were converged saddles that lead to the products, and those were at most 0.5 eV lower.", "As a test of the program alone, VASP made r²SCAN+rVV10 single points on the same structures for 1099 steps of smaller fragments without spin. Its barriers differed from our DFT code's by a mean 0.004 eV (0.6% of their mean size), and by at most 0.03."], "outcome": "In DFT a rough band between a minimum of the reactants and one of the products showed no saddle above both, so the top is the highest minimum on it.", "top_above_the_reactants_eV": {"r²SCAN+rVV10": 0.76, "optB88-vdW": 0.69, "RPBE": 0.57}, "reaction_energy_eV": {"rev-vdW-DF2": 0.49, "r²SCAN+rVV10": 0.73, "optB88-vdW": 0.53, "RPBE": 0.26, "range": "0.47 eV, 94% of their mean size (0.24 eV without RPBE)", "signs": "agree"}, "rates": {"about": "By transition-state theory, at kT/h over the highest in free energy of the top and the two sides, with no tunnelling, diffusion or count of equivalent paths. Where two fragments meet, a constant is per site, and is to be multiplied by both coverages. The adsorbate's atoms vibrate harmonically on a rigid slab, with imaginary modes and those under 50 cm⁻¹ raised to that, which understates the entropy of what is loosely bound.", "°C": [200, 300, 400], "forward": {"rev-vdW-DF2_zero_point_change_to_the_top_eV": 0.0, "rev-vdW-DF2_prefactor_over_the_top_at_300_°C_per_s": "3.5e+13", "log10_rate_constant_per_s": {"rev-vdW-DF2": [6.7, 8.0, 8.9], "r²SCAN+rVV10": [5.4, 6.9, 8.0], "optB88-vdW": [6.1, 7.5, 8.4], "RPBE": [7.4, 8.5, 9.3], "range": [2.0, 1.6, 1.3], "range_without_RPBE": [1.3, 1.1, 0.9]}}, "backward": {"rev-vdW-DF2_zero_point_change_to_the_top_eV": 0.02, "rev-vdW-DF2_prefactor_over_the_top_at_300_°C_per_s": "2.1e+12", "log10_rate_constant_per_s": {"rev-vdW-DF2": [10.5, 10.9, 11.1], "r²SCAN+rVV10": [11.8, 11.9, 12.0], "optB88-vdW": [10.3, 10.7, 11.0], "RPBE": [8.7, 9.4, 9.9], "range": [3.1, 2.5, 2.1], "range_without_RPBE": [1.5, 1.2, 1.0]}}}, "in_rev-vdW-DF2": {"apart": {"Mo(NH)(PF3)*": "Mo to 4 Mo and 1 N; F to 1 Mo (×2); P to 2 Mo; N to 2 Mo", "Mo(NH)*": "Mo to 4 Mo; N to 1 Mo", "PF3*": "F to 1 Mo; P to 2 Mo"}, "along_the_path": {"before": {"eV_against_the_top_on_the_structures_mesh": 0.0, "parting_Mo1–P3_Å": 3.27, "bonded": "Mo to 5 Mo and 1 N; P to 3 Mo; F to 1 Mo; N to 2 Mo"}, "top": {"eV_against_the_top_on_the_structures_mesh": 0.0, "parting_Mo1–P3_Å": 3.27, "bonded": "Mo to 5 Mo and 1 N; P to 3 Mo; F to 1 Mo; N to 2 Mo"}, "after": {"eV_against_the_top_on_the_structures_mesh": -2.51, "parting_Mo1–P3_Å": 3.69, "bonded": "Mo to 4 Mo; F to 2 Mo; P to 4 Mo; F to 1 Mo; N to 2 Mo"}}, "at_the_top": {"bonds_to_the_slab_Å": {"Mo1–Mo(s)": [2.42, 2.43, 2.84, 2.97, 3.38], "Mo1–N(s)": [2.61], "P3–Mo(s)": [2.29, 2.98, 3.12], "F5–Mo(s)": [2.43], "N6–Mo(s)": [2.15, 2.23]}, "own_bonds_Å": {"F2–P3": 1.62, "P3–F4": 1.61, "P3–F5": 1.7, "Mo1–N6": 1.95, "N6–H7": 1.03}, "bader_charge_e": -0.92, "bader_charges_e": {"Mo1": 0.6, "F2": -0.81, "P3": 1.78, "F4": -0.8, "F5": -0.8, "N6": -1.25, "H7": 0.36}, "work_function_eV": {"clean": 4.15, "with_it": 4.3}, "d_band_centre_of_the_bonded_atoms_when_clean_eV": -0.32, "largest_move_of_a_slab_atom_Å": 0.4, "wavenumbers_cm-1": "16 66 99 138 159 176 184 189 213 254 310 325 419 471 541 628 646 705 710 749 3339", "structure_Å": "Mo1 0.00 0.00 1.21; F2 -2.94 -1.57 2.64; P3 -1.97 -2.54 1.77; F4 -1.13 -3.06 3.03; F5 -3.06 -3.83 1.93; N6 1.92 0.02 1.53; H7 2.51 0.07 2.37; Mo(s) 0.77 0.07 -2.08; Mo(s) 2.20 1.40 -0.20; Mo(s) -0.99 -1.75 -0.14; N(s) -2.27 0.10 -0.07; Mo(s) -0.78 1.80 -0.23; Mo(s) 2.12 -1.30 -0.16; Mo(s) -0.75 -4.55 -0.29; Mo(s) -3.83 -1.45 -0.28; Mo(s) -3.74 -4.45 -0.33"}}, "notes": ["Another path has a saddle in rev-vdW-DF2, at +0.02 eV from this top.", "Past the top further bonds part, to give Mo(NH)* + PF* + 2 F*, so the path doesn't end at the equation's products, and any backward rate follows only from detailed balance."], "doubts": ["Some of these results are doubtful; see the notes after them."], "notes_on_the_results": {"doubts": ["Mo(NH)* had the program's warning on its electronic state: density in vacuum."]}, "run_times": ["a search for a fragment's poses with the learned potential PET-MAD (115 atoms): 1,851 s on 16 vCPUs (AMD EPYC).", "a search for a step's saddles with the learned potential PET-MAD, 2 runs (115 atoms): 2,747 to 3,946 s each on 16 vCPUs (AMD EPYC, Intel Xeon).", "rev-vdW-DF2 search for a saddle and its ends in our DFT code, with the learned potential PET-MAD choosing the steps, 5 runs (115 atoms): 1,338 to 7,284 s each on 16 vCPUs (AMD EPYC, Intel Xeon).", "rev-vdW-DF2 relaxation of a slab in our DFT code (108 atoms): 56 s on 16 vCPUs (AMD EPYC).", "rev-vdW-DF2 single point on a slab in our DFT code, with a search for lower electronic states, 3 runs (108 to 115 atoms): 31 to 1,487 s each on 16 vCPUs (AMD EPYC, Intel Xeon).", "r²SCAN+rVV10 single point on a slab in our DFT code, with a search for lower electronic states, 2 runs (108 to 115 atoms): 198 to 227 s each on 16 vCPUs (AMD EPYC, Intel Xeon).", "optB88-vdW single point on a slab in our DFT code, with a search for lower electronic states, 2 runs (108 to 115 atoms): 93 to 95 s each on 16 vCPUs (AMD EPYC, Intel Xeon).", "RPBE single point on a slab in our DFT code, with a search for lower electronic states, 2 runs (108 to 115 atoms): 122 to 152 s each on 16 vCPUs (Intel Xeon).", "searches for saddles and their ends with a learned potential, and not DFT (115 atoms): 29 s on one shared H100.", "rev-vdW-DF2 force constants of an adsorbate by finite differences in our DFT code, 2 runs (115 atoms): 1,004 to 1,252 s each on 16 vCPUs (Intel Xeon)."]}